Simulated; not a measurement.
{"material": "Cu(111) on Ti-ended Ti₃SiC₂(0001) (312 MAX structure)", "family": "metal films on conducting carbides and nitrides", "design": {"metal": "Cu(111)", "substrate": "Ti3SiC2(0001):Ti"}, "interface": "Cu(111) on Ti-ended Ti₃SiC₂(0001) (312 MAX structure)", "metal_structure": "fcc", "model": "A clean film on a clean face, at 0 K. It is strained to a common cell with at least six of its atoms to a layer, and never to a smaller one or a multiple of that, even where the two lattices match, so it usually meets the face at many different sites. The work of adhesion is the work to part them, or twice the metal's surface energy if that is less. The contact angle follows from it by the Young–Dupré equation.", "method": "r²SCAN+rVV10 with PAW at 450 eV, in the DFT code. The learned potential PET-MAD searched for the face's reconstruction and the film's placing, and DFT relaxed the lowest that it found, with the ceramic's lower half held and the film's outer layers rigid. There is no dipole correction. Each material's crystal and surface energy, and an insulator's band edges, were calculated once beforehand, and aren't among this design's timed runs.", "check_against_measurements": {"summary": "The work of adhesion was compared with published wetting, mostly read at second hand (Samsonov 1980, Xiao 1996, Nicholas 1998, Frage 2002, and others). Nearly all is of liquid drops, whose works were divided by 0.78, the median ratio of the liquids' measured tensions to the calculated surface energies. Only six pairs on these crystals were scored, too few for a verdict. Changes between Ag, Cu, Co and Ni on TiN were 0.89 J/m² off, against 1.68 for predicting none. The one change of substrate was 2.7 J/m² off, against a single doubtful angle for Co on ZrN, so the least change is supported only for a change of metal. On TiN and TiC, Ag, Cu, Co and Sn came out 0.5 to 1.2 J/m² too high. Pairs that reacted in the laboratory or were disputed were left out, though some are allowed here, such as Co on TiC. The angle was not scored, and the height is unchecked. Those six are all on the rock salt structure. Two that were found later, Cu on Mo₂C and Ag on Ti₂SnC, were missed by 0.1 and 0.2 J/m². The second was calculated to wet fully, so its value is just twice silver's surface energy. The other structures are unchecked, as are films of Sb, Bi and compounds.", "properties": {"work of adhesion": {"bar": "missed, with an error in a change of 1.30 J/m² where at most 0.45 was allowed, on 4 independent changes where 8 were needed", "least_change_taken_as_resolved": "1.5 J/m²"}}}, "warnings": ["This face's ending names its highest atoms, or an ionic crystal's highest cation, which needn't make up its whole outer plane."], "work_of_adhesion_J_per_m2": 3.71, "work_to_part_J_per_m2": 4.19, "work_to_part_before_sides_relax_J_per_m2": 4.3, "work_to_part_by_PET_MAD_J_per_m2": 3.78, "given_back_as_sides_relax_J_per_m2": {"film": 0.08, "ceramic": 0.02}, "contact_angle_degrees": 0, "metal_surface_energy_J_per_m2": 1.85, "ceramic_surface_energy_mean_of_both_faces_J_per_m2": 3.21, "first_layer_above_highest_ceramic_atom_angstrom": 2.3, "first_layer_to_nearest_ceramic_atom": {"Cu–Ti": {"least_angstrom": 2.47, "mean_angstrom": 2.61, "film_atoms": 12, "film_atoms_near_the_least": 12, "near_means_within_angstrom": 0.35}, "Cu–C": {"least_angstrom": 3.36, "mean_angstrom": 3.54, "film_atoms": 12, "film_atoms_near_the_least": 10, "near_means_within_angstrom": 0.35}, "Cu–Si": {"least_angstrom": 9.0, "mean_angstrom": 9.16, "film_atoms": 12, "film_atoms_near_the_least": 10, "near_means_within_angstrom": 0.35}}, "in_the_top_angstrom_of_a_cell_of_the_bare_face": "1 Ti", "area_angstrom2": 64.9, "film_principal_strains": [0.053, -0.064], "angle_as_laid_between_film_shortest_in_plane_bond_and_face_shortest_repeat_degrees": 27.0, "k_mesh": [5, 2, 1], "crystals": ["Ti₃SiC₂ is indexed in P63/mmc, with a = 3.062 Å, c = 17.650 Å, as DFT relaxed it. It started from the Crystallography Open Database's entry 9009647, which PET-MAD relaxed first."], "structure_relaxed_by_PET_MAD": {"cell_angstrom": [[4.592, 2.651, 0.0], [-6.123, 10.605, 0.0], [0.0, 0.0, 35.307]], "elements": ["Ti", "Ti", "Ti", "Ti", "Ti", "Ti", "Ti", "Ti", "C", "C", "C", "C", "C", "C", "C", "C", "Ti", "Ti", "Ti", "Ti", "Ti", "Ti", "Ti", "Ti", "C", "C", "C", "C", "C", "C", "C", "C", "Ti", "Ti", "Ti", "Ti", "Ti", "Ti", "Ti", "Ti", "Si", "Si", "Si", "Si", "Si", "Si", "Si", "Si", "Ti", "Ti", "Ti", "Ti", "Ti", "Ti", "Ti", "Ti", "C", "C", "C", "C", "C", "C", "C", "C", "Ti", "Ti", "Ti", "Ti", "Ti", "Ti", "Ti", "Ti", "C", "C", "C", "C", "C", "C", "C", "C", "Ti", "Ti", "Ti", "Ti", "Ti", "Ti", "Ti", "Ti", "Si", "Si", "Si", "Si", "Si", "Si", "Si", "Si", "Cu", "Cu", "Cu", "Cu", "Cu", "Cu", "Cu", "Cu", "Cu", "Cu", "Cu", "Cu", "Cu", "Cu", "Cu", "Cu", "Cu", "Cu", "Cu", "Cu", "Cu", "Cu", "Cu", "Cu", "Cu", "Cu", "Cu", "Cu", "Cu", "Cu", "Cu", "Cu", "Cu", "Cu", "Cu", "Cu", "Cu", "Cu", "Cu", "Cu", "Cu", "Cu", "Cu", "Cu", "Cu", "Cu", "Cu", "Cu"], "positions_angstrom": [[-1.529, 11.477, 21.273], [-3.077, 8.829, 21.275], [-0.017, 8.865, 21.262], [-1.522, 6.168, 21.271], [1.513, 6.183, 21.277], [-0.01, 3.543, 21.268], [3.059, 3.52, 21.262], [-4.607, 11.499, 21.257], [-4.602, 9.719, 20.2], [-1.548, 9.72, 20.191], [-3.062, 7.064, 20.203], [-0.008, 7.076, 20.205], [-1.542, 4.409, 20.196], [1.523, 4.414, 20.201], [-0.011, 1.773, 20.194], [-3.061, 12.363, 20.196], [-3.068, 10.602, 18.889], [-4.6, 7.953, 18.892], [-1.538, 7.951, 18.891], [-3.068, 5.3, 18.892], [-0.007, 5.301, 18.893], [-1.539, 2.649, 18.89], [1.525, 2.651, 18.887], [-6.129, 10.602, 18.887], [-1.537, 11.486, 17.597], [-3.068, 8.834, 17.596], [-0.006, 8.834, 17.598], [-1.538, 6.183, 17.598], [1.524, 6.184, 17.597], [-0.006, 3.533, 17.598], [3.055, 3.532, 17.594], [-4.599, 11.486, 17.594], [-4.598, 9.72, 16.488], [-1.536, 9.72, 16.489], [-3.068, 7.069, 16.49], [-0.006, 7.068, 16.49], [-1.537, 4.418, 16.49], [1.524, 4.419, 16.489], [-0.006, 1.766, 16.488], [-3.068, 12.372, 16.487], [-3.064, 10.603, 14.456], [-4.595, 7.952, 14.456], [-1.535, 7.952, 14.456], [-3.066, 5.301, 14.456], [-0.004, 5.302, 14.456], [-1.535, 2.652, 14.456], [1.527, 2.652, 14.456], [-0.003, -0.001, 14.456], [-4.592, 9.722, 12.421], [-1.531, 9.722, 12.421], [-3.062, 7.07, 12.421], [0.0, 7.07, 12.421], [-1.531, 4.419, 12.421], [1.531, 4.419, 12.421], [0.0, 1.768, 12.421], [3.062, 1.768, 12.421], [-1.531, 11.489, 11.312], [-3.062, 8.838, 11.312], [-0.0, 8.838, 11.312], [-1.531, 6.186, 11.312], [1.531, 6.186, 11.312], [-0.0, 3.535, 11.312], [3.062, 3.535, 11.312], [-4.592, 11.489, 11.312], [-3.061, 10.605, 10.032], [-4.592, 7.954, 10.032], [-1.531, 7.954, 10.032], [-3.061, 5.303, 10.032], [0.0, 5.303, 10.032], [-1.531, 2.651, 10.032], [1.531, 2.651, 10.032], [-6.123, 10.605, 10.032], [-4.592, 9.721, 8.748], [-1.531, 9.721, 8.748], [-3.062, 7.07, 8.748], [-0.0, 7.07, 8.748], [-1.531, 4.419, 8.748], [1.531, 4.419, 8.748], [-0.0, 1.767, 8.748], [-3.062, 12.373, 8.748], [-1.531, 11.489, 7.644], [-3.062, 8.838, 7.644], [-0.0, 8.838, 7.644], [-1.531, 6.186, 7.644], [1.53, 6.186, 7.644], [-0.0, 3.535, 7.644], [3.061, 3.535, 7.644], [1.53, 0.884, 7.644], [-3.063, 10.604, 5.5], [-0.002, 10.604, 5.5], [-1.532, 7.952, 5.5], [1.529, 7.952, 5.5], [-0.002, 5.301, 5.5], [3.06, 5.301, 5.5], [1.529, 2.65, 5.5], [-1.532, 13.255, 5.5], [2.343, 4.706, 23.546], [4.619, 5.936, 23.758], [2.523, 7.137, 23.552], [0.338, 8.086, 23.631], [4.705, 8.348, 23.521], [2.526, 9.618, 23.636], [0.328, 10.592, 23.514], [-1.811, 11.785, 23.754], [2.808, 11.991, 23.549], [0.612, 13.007, 23.543], [4.543, 3.54, 23.512], [6.764, 4.894, 23.509], [3.124, 3.295, 25.629], [5.4, 4.633, 25.702], [3.211, 5.738, 25.722], [1.069, 6.828, 25.674], [5.552, 7.075, 25.699], [3.364, 8.185, 25.672], [1.173, 9.265, 25.691], [-0.981, 10.397, 25.693], [3.507, 10.616, 25.696], [1.336, 11.68, 25.632], [-0.807, 12.828, 25.705], [1.411, 14.119, 25.721], [3.88, 1.966, 27.751], [6.176, 3.291, 27.751], [4.008, 4.396, 27.751], [1.839, 5.501, 27.751], [6.304, 5.722, 27.751], [4.135, 6.827, 27.751], [1.967, 7.931, 27.751], [-0.202, 9.036, 27.751], [4.263, 9.257, 27.751], [2.094, 10.362, 27.751], [-0.074, 11.466, 27.751], [2.222, 12.792, 27.751], [2.52, 4.322, 29.807], [4.816, 5.648, 29.807], [2.647, 6.753, 29.807], [0.478, 7.858, 29.807], [4.943, 8.079, 29.807], [2.775, 9.183, 29.807], [0.606, 10.288, 29.807], [-1.562, 11.393, 29.807], [2.902, 11.614, 29.807], [0.734, 12.718, 29.807], [4.688, 3.218, 29.807], [6.984, 4.544, 29.807]]}, "structure_relaxed_by_DFT": {"cell_angstrom": [[4.592, 2.651, 0.0], [-6.123, 10.605, 0.0], [0.0, 0.0, 35.307]], "elements": ["Ti", "Ti", "Ti", "Ti", "Ti", "Ti", "Ti", "Ti", "C", "C", "C", "C", "C", "C", "C", "C", "Ti", "Ti", "Ti", "Ti", "Ti", "Ti", "Ti", "Ti", "C", "C", "C", "C", "C", "C", "C", "C", "Ti", "Ti", "Ti", "Ti", "Ti", "Ti", "Ti", "Ti", "Si", "Si", "Si", "Si", "Si", "Si", "Si", "Si", "Ti", "Ti", "Ti", "Ti", "Ti", "Ti", "Ti", "Ti", "C", "C", "C", "C", "C", "C", "C", "C", "Ti", "Ti", "Ti", "Ti", "Ti", "Ti", "Ti", "Ti", "C", "C", "C", "C", "C", "C", "C", "C", "Ti", "Ti", "Ti", "Ti", "Ti", "Ti", "Ti", "Ti", "Si", "Si", "Si", "Si", "Si", "Si", "Si", "Si", "Cu", "Cu", "Cu", "Cu", "Cu", "Cu", "Cu", "Cu", "Cu", "Cu", "Cu", "Cu", "Cu", "Cu", "Cu", "Cu", "Cu", "Cu", "Cu", "Cu", "Cu", "Cu", "Cu", "Cu", "Cu", "Cu", "Cu", "Cu", "Cu", "Cu", "Cu", "Cu", "Cu", "Cu", "Cu", "Cu", "Cu", "Cu", "Cu", "Cu", "Cu", "Cu", "Cu", "Cu", "Cu", "Cu", "Cu", "Cu"], "positions_angstrom": [[-1.501, 11.478, 21.243], [-3.065, 8.832, 21.238], [0.009, 8.875, 21.236], [-1.497, 6.18, 21.237], [1.525, 6.19, 21.239], [0.011, 3.557, 21.242], [3.075, 3.531, 21.241], [-4.587, 11.509, 21.24], [-4.585, 9.731, 20.17], [-1.525, 9.726, 20.164], [-3.043, 7.072, 20.167], [0.009, 7.088, 20.168], [-1.521, 4.421, 20.169], [1.542, 4.423, 20.17], [0.006, 1.781, 20.173], [-3.044, 12.372, 20.176], [-3.053, 10.611, 18.868], [-4.584, 7.961, 18.858], [-1.52, 7.961, 18.866], [-3.052, 5.31, 18.868], [0.01, 5.307, 18.86], [-1.522, 2.658, 18.869], [1.538, 2.658, 18.867], [-6.113, 10.609, 18.868], [-1.522, 11.495, 17.595], [-3.054, 8.843, 17.594], [0.008, 8.845, 17.594], [-1.521, 6.191, 17.594], [1.539, 6.192, 17.595], [0.008, 3.541, 17.596], [3.069, 3.54, 17.598], [-4.585, 11.495, 17.597], [-4.585, 9.728, 16.493], [-1.524, 9.727, 16.492], [-3.052, 7.075, 16.493], [0.008, 7.076, 16.494], [-1.523, 4.423, 16.493], [1.539, 4.423, 16.494], [0.007, 1.773, 16.496], [-3.054, 12.378, 16.496], [-3.062, 10.61, 14.45], [-4.587, 7.956, 14.45], [-1.524, 7.957, 14.45], [-3.057, 5.306, 14.45], [0.005, 5.306, 14.45], [-1.528, 2.651, 14.45], [1.537, 2.651, 14.451], [0.004, 0.006, 14.45], [-4.592, 9.722, 12.421], [-1.531, 9.722, 12.421], [-3.062, 7.07, 12.421], [0.0, 7.07, 12.421], [-1.531, 4.419, 12.421], [1.531, 4.419, 12.421], [0.0, 1.768, 12.421], [3.062, 1.768, 12.421], [-1.531, 11.489, 11.312], [-3.062, 8.838, 11.312], [-0.0, 8.838, 11.312], [-1.531, 6.186, 11.312], [1.531, 6.186, 11.312], [-0.0, 3.535, 11.312], [3.062, 3.535, 11.312], [-4.592, 11.489, 11.312], [-3.061, 10.605, 10.032], [-4.592, 7.954, 10.032], [-1.531, 7.954, 10.032], [-3.061, 5.303, 10.032], [0.0, 5.303, 10.032], [-1.531, 2.651, 10.032], [1.531, 2.651, 10.032], [-6.123, 10.605, 10.032], [-4.592, 9.721, 8.748], [-1.531, 9.721, 8.748], [-3.062, 7.07, 8.748], [0.0, 7.07, 8.748], [-1.531, 4.419, 8.748], [1.531, 4.419, 8.748], [0.0, 1.767, 8.748], [-3.062, 12.373, 8.748], [-1.531, 11.489, 7.644], [-3.062, 8.838, 7.644], [-0.0, 8.838, 7.644], [-1.531, 6.186, 7.644], [1.53, 6.186, 7.644], [-0.0, 3.535, 7.644], [3.061, 3.535, 7.644], [1.53, 0.884, 7.644], [-3.063, 10.604, 5.5], [-0.002, 10.604, 5.5], [-1.532, 7.952, 5.5], [1.529, 7.952, 5.5], [-0.002, 5.301, 5.5], [3.06, 5.301, 5.5], [1.529, 2.65, 5.5], [-1.532, 13.255, 5.5], [2.318, 4.718, 23.518], [4.583, 5.946, 23.701], [2.488, 7.154, 23.495], [0.299, 8.097, 23.603], [4.684, 8.357, 23.455], [2.502, 9.625, 23.585], [0.305, 10.602, 23.448], [-1.843, 11.793, 23.684], [2.78, 11.999, 23.493], [0.581, 13.016, 23.525], [4.523, 3.55, 23.488], [6.733, 4.915, 23.485], [3.127, 3.265, 25.6], [5.408, 4.599, 25.636], [3.216, 5.704, 25.67], [1.073, 6.793, 25.608], [5.557, 7.04, 25.644], [3.376, 8.144, 25.618], [1.186, 9.234, 25.64], [-0.97, 10.358, 25.631], [3.503, 10.578, 25.65], [1.337, 11.648, 25.583], [-0.809, 12.79, 25.648], [1.423, 14.088, 25.665], [3.874, 1.967, 27.682], [6.17, 3.293, 27.682], [4.001, 4.398, 27.682], [1.833, 5.502, 27.682], [6.297, 5.723, 27.682], [4.129, 6.828, 27.682], [1.96, 7.933, 27.682], [-0.208, 9.037, 27.682], [4.256, 9.258, 27.682], [2.088, 10.363, 27.682], [-0.081, 11.468, 27.682], [2.215, 12.793, 27.682], [2.513, 4.324, 29.738], [4.809, 5.65, 29.738], [2.64, 6.754, 29.738], [0.472, 7.859, 29.738], [4.937, 8.08, 29.738], [2.768, 9.185, 29.738], [0.6, 10.289, 29.738], [-1.569, 11.394, 29.738], [2.896, 11.615, 29.738], [0.727, 12.72, 29.738], [4.682, 3.219, 29.738], [6.978, 4.545, 29.738]]}, "work_of_adhesion_is_capped": "The calculated work to part is larger than the metal's own work of cohesion, so the work of adhesion is the latter. The work to part is the interface's, and a margin of under about 0.1 J/m² doesn't settle which would break first.", "run_times": ["search of a film's placings with PET-MAD (144 atoms): 54 s on 16 vCPUs (Intel Xeon).", "r²SCAN+rVV10 relaxation of a slab, 5 runs (48 to 144 atoms): 43 to 439 s each on 16 vCPUs (AMD EPYC)."]}